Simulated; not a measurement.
{"material": "amorphous SiO₂/largely crystalline HfO₂ with an oxide layer of 50% La and 50% Pa", "family": "dipole layers between amorphous silica and largely crystalline hafnia", "design": {"dopant": "La", "codopant": "Pa", "share": 50}, "added_cations_1e14_per_cm2": {"La": 3.63, "Pa": 3.63}, "method": "Learned potentials made this structure. NEP89 quenched the two films, and PET-MAD relaxed them, and then, with every mass set to 25 u, melted the middle of the stack at 5000 K, held it at 3200 K for 4.5 ps, cooled it to 1400 K in 9 ps and then to 100 K, and relaxed it. r²SCAN at 500 eV (PAW, Γ point, dipole correction) then relaxed it for up to 12 steps, towards 0.12 eV/Å. Atoms tagged 0 stayed where the potentials put them, and those tagged 2 moved as one body. The undoped stacks' and crystalline oxides' values were calculated beforehand in the DFT code, with the same PAW files. A threshold shift is the vacuum step of a blank, which is the same stack with a layer of HfO₂, less this stack's.", "check_against_measurements": "This method missed its check: for six elements, differences between mean shifts were 0.32 V off, where 0.25 was allowed and predicting no change gives 0.44. That supports a large change's direction, and not its size. The other quantities are unchecked. No measured shift was compared for Pa.", "limits": "There is no silicon channel, gate metal or fixed charge, and the layer was put at the interface by hand. The potentials have no explicit long-range electrostatics. PET-MAD's energies favour large dipoles more than r²SCAN's do, so it probably exaggerates differences between layers. The slab's free faces can set its gap. The melt's height is fixed by an assumed volume for each oxide, which the added thickness mostly repeats.", "note": "This is one small glass. Its step scatters from glass to glass by 0.6 to 1.2 V, depending on the layer, so only the mean of many is a prediction. A state's shares are as the DFT code divides it among the atoms, and another division would give other shares.", "zero_of_the_shifts": "The blank only adds HfO₂ to HfO₂, which should shift nothing, yet its vacuum step lies 0.26 ± 0.05 V from that of the stack with no layer, for an unknown cause. So the zero of these shifts is unsure by about that much, and those from the blank were mostly more negative than the measured ones.", "threshold_shift_of_all_cells_V": {"mean": -0.387, "standard_error": 0.07, "cells": 128, "mean_from_the_stack_with_no_layer": -0.122}, "r2SCAN": {"vacuum_step_hafnia_less_silica_eV": -0.43, "slab_gap_eV": 2.77, "highest_filled_state_shares": {"O": 0.95, "Si": 0.0, "Hf": 0.04, "La": 0.0, "Pa": 0.0}, "lowest_empty_state_shares": {"O": 0.12, "Si": 0.0, "Hf": 0.01, "La": 0.0, "Pa": 0.86}, "threshold_shift_V": -1.394, "largest_force_left_eV_per_angstrom": 0.655, "dopants": {"La": {"effective_coordination_number": 5.59, "oxygen_bond_angstrom": 2.429, "share_of_its_oxygens_on_Si": 0.43, "share_of_its_oxygens_on_Hf": 0.52}, "Pa": {"effective_coordination_number": 5.77, "oxygen_bond_angstrom": 2.214, "share_of_its_oxygens_on_Si": 0.24, "share_of_its_oxygens_on_Hf": 0.71}}, "Si_O_Si_bridges": 43, "oxygens_on_one_Si": 10, "O_O_bonds": 0}, "structure_from_the_learned_potentials": {"cell_angstrom": [10.5, 10.5, 30.0], "elements": "O Si O O O O O O Si Si O O O Si O O O Si O O Si O O O Si Si O Si Si Si Si O O O O O O Si Si O Si O Si O O O O O Si Si O O O Si O O O Si O O Si O Si O O Si Si O O O O O Hf O O O Hf O O O O O O O O O Hf O Hf O O O O O O O Hf O O O O O Hf O Hf O O O Hf O Hf Hf Hf O O O Hf O Hf Hf O O O Hf Hf O Hf O Hf O O Hf O O O Hf O Hf Hf Hf O Hf O O La Pa La O O Pa Pa Pa La O O O O La O O O O O O O O O O", "tags": "110000110001111101010001101100011000100010010101110001001001010101101000212111222211222212122122111221111212222212121111211221222122111112122111111111111111111111111111", "positions_angstrom": [[2.044, 7.342, 12.693], [0.751, 1.198, 9.462], [7.84, 9.416, 5.87], [8.157, 5.403, 7.66], [1.144, 0.239, 6.117], [3.814, 4.537, 5.858], [5.393, 9.913, 10.715], [7.215, 0.944, 9.579], [5.002, 1.686, 6.393], [2.759, 5.348, 6.82], [5.724, 2.92, 5.647], [5.218, 2.835, 13.121], [4.028, 0.648, 12.495], [4.403, 2.096, 11.93], [1.072, 5.896, 14.607], [6.302, 4.467, 15.08], [7.448, 3.324, 9.168], [0.627, 6.8, 13.289], [1.737, 1.59, 8.239], [10.17, 0.172, 14.919], [8.158, 5.497, 6.032], [0.932, 2.723, 5.919], [3.029, 6.828, 6.239], [7.741, 6.538, 11.324], [9.323, 6.573, 10.796], [9.995, 9.21, 8.923], [9.915, 8.032, 10.168], [1.591, 1.82, 11.63], [6.322, 9.556, 6.436], [4.019, 7.942, 6.855], [8.679, 4.283, 8.71], [5.419, 5.697, 10.153], [9.352, 5.241, 9.839], [1.177, 5.092, 6.719], [6.14, 9.698, 8.054], [0.122, 8.522, 5.874], [1.293, 6.051, 20.708], [4.744, 5.787, 8.717], [5.435, 4.437, 6.101], [9.903, 0.354, 8.972], [6.153, 6.266, 11.492], [5.652, 0.36, 5.776], [0.051, 3.935, 6.497], [5.71, 5.323, 12.681], [9.838, 3.474, 7.892], [5.25, 2.395, 10.538], [8.956, 8.503, 7.91], [1.703, 0.408, 10.635], [1.186, 0.41, 14.411], [6.274, 2.224, 9.297], [4.578, 7.365, 8.291], [5.369, 8.294, 6.023], [9.338, 4.465, 5.543], [6.498, 9.051, 11.726], [8.583, 6.984, 5.632], [2.973, 9.179, 6.764], [0.459, 2.396, 10.552], [1.333, 9.26, 6.721], [5.412, 1.902, 7.938], [2.906, 2.751, 11.61], [9.041, 8.372, 6.288], [5.505, 7.728, 11.847], [1.845, 1.586, 6.62], [10.245, 6.172, 12.06], [5.596, 4.886, 7.664], [5.295, 4.282, 13.831], [6.564, 9.994, 9.551], [3.397, 1.702, 6.21], [10.274, 7.979, 13.98], [3.217, 5.222, 8.403], [0.969, 8.95, 8.278], [6.674, 5.241, 5.403], [6.461, 7.851, 24.171], [4.043, 0.94, 18.869], [10.417, 6.113, 24.544], [6.963, 7.315, 16.384], [8.092, 9.697, 19.21], [8.661, 9.957, 17.072], [2.359, 9.609, 24.592], [5.164, 9.6, 24.541], [2.678, 4.354, 22.768], [10.458, 4.365, 22.581], [4.051, 9.588, 20.798], [4.041, 2.59, 20.9], [2.36, 6.103, 24.585], [7.933, 0.855, 22.78], [6.459, 0.852, 24.168], [7.605, 9.605, 24.597], [10.448, 4.353, 20.456], [10.464, 0.856, 22.584], [1.832, 1.118, 15.735], [10.409, 2.616, 24.535], [2.683, 0.854, 22.776], [6.506, 4.699, 17.889], [5.214, 7.846, 22.582], [7.936, 7.859, 22.786], [2.726, 9.584, 19.23], [4.218, 7.733, 18.802], [0.733, 8.889, 16.606], [5.207, 4.351, 22.575], [2.353, 2.608, 24.586], [1.34, 2.562, 20.651], [5.514, 0.898, 20.392], [1.295, 9.664, 20.674], [2.763, 2.658, 19.253], [10.466, 7.87, 22.592], [9.507, 6.071, 16.724], [7.93, 4.36, 22.774], [3.798, 6.103, 23.058], [7.6, 2.605, 24.586], [9.048, 6.109, 23.07], [1.21, 4.357, 24.164], [2.681, 6.091, 19.265], [5.213, 0.847, 22.58], [3.305, 9.507, 17.142], [5.162, 6.096, 24.536], [5.516, 7.867, 20.437], [6.505, 2.753, 20.214], [0.142, 7.804, 20.5], [10.429, 0.495, 17.034], [5.158, 2.604, 24.533], [9.317, 7.956, 18.947], [9.862, 2.388, 16.794], [1.216, 7.859, 24.174], [1.21, 0.858, 24.169], [9.34, 6.124, 20.96], [3.799, 9.604, 23.063], [7.605, 6.102, 24.595], [9.043, 2.609, 23.061], [9.287, 9.616, 20.938], [10.415, 9.617, 24.555], [3.794, 2.605, 23.056], [9.186, 4.455, 18.828], [6.603, 9.622, 20.769], [4.083, 4.414, 18.997], [5.339, 8.348, 17.012], [4.058, 6.165, 20.92], [6.456, 4.353, 24.163], [0.167, 0.914, 20.518], [9.052, 9.609, 23.075], [2.684, 7.856, 22.779], [5.49, 4.437, 20.492], [1.446, 4.314, 18.887], [1.649, 7.853, 18.994], [3.122, 9.139, 11.96], [2.085, 7.745, 15.776], [0.617, 4.37, 16.563], [9.436, 0.808, 18.945], [2.182, 9.644, 14.119], [4.06, 0.994, 16.479], [8.107, 6.305, 18.151], [4.78, 4.53, 16.635], [8.47, 8.867, 15.006], [6.585, 6.102, 20.213], [2.502, 5.936, 17.134], [3.888, 4.448, 14.672], [5.57, 2.424, 16.637], [7.81, 2.546, 18.101], [1.506, 0.791, 18.634], [6.667, 8.236, 18.678], [7.516, 8.986, 10.394], [6.692, 0.62, 18.759], [7.105, 9.474, 13.092], [1.109, 1.39, 13.085], [3.09, 2.913, 17.132], [9.352, 2.616, 20.975], [4.17, 7.344, 15.701], [5.591, 10.092, 16.083]]}, "structure_after_r2SCAN": {"cell_angstrom": [10.5, 10.5, 30.0], "elements": "O Si O O O O O O Si Si O O O Si O O O Si O O Si O O O Si Si O Si Si Si Si O O O O O O Si Si O Si O Si O O O O O Si Si O O O Si O O O Si O O Si O Si O O Si Si O O O O O Hf O O O Hf O O O O O O O O O Hf O Hf O O O O O O O Hf O O O O O Hf O Hf O O O Hf O Hf Hf Hf O O O Hf O Hf Hf O O O Hf Hf O Hf O Hf O O Hf O O O Hf O Hf Hf Hf O Hf O O La Pa La O O Pa Pa Pa La O O O O La O O O O O O O O O O", "tags": "110000110001111101010001101100011000100010010101110001001001010101101000212111222211222212122122111221111212222212121111211221222122111112122111111111111111111111111111", "positions_angstrom": [[1.665, 7.768, 12.51], [0.692, 1.285, 9.431], [7.84, 9.416, 5.87], [8.157, 5.403, 7.66], [1.144, 0.239, 6.117], [3.814, 4.537, 5.858], [5.17, 9.899, 10.642], [7.062, 0.997, 9.68], [5.002, 1.686, 6.393], [2.759, 5.348, 6.82], [5.724, 2.92, 5.647], [4.931, 3.237, 13.151], [3.889, 1.033, 12.5], [4.26, 2.457, 11.899], [0.659, 6.391, 14.513], [6.169, 4.671, 15.198], [7.448, 3.324, 9.168], [0.294, 7.209, 13.143], [1.737, 1.59, 8.239], [9.428, 0.885, 14.443], [8.158, 5.497, 6.032], [0.932, 2.723, 5.919], [3.029, 6.828, 6.239], [7.645, 6.625, 10.918], [9.248, 6.626, 10.665], [9.995, 9.21, 8.923], [9.865, 8.092, 10.151], [1.439, 2.226, 11.451], [6.322, 9.556, 6.436], [4.019, 7.942, 6.855], [8.679, 4.283, 8.71], [5.311, 5.608, 10.184], [9.417, 5.253, 9.794], [1.177, 5.092, 6.719], [6.14, 9.698, 8.054], [0.122, 8.522, 5.874], [0.484, 7.004, 20.285], [4.744, 5.787, 8.717], [5.435, 4.437, 6.101], [9.903, 0.354, 8.972], [6.17, 6.282, 11.386], [5.652, 0.36, 5.776], [0.051, 3.935, 6.497], [6.164, 5.385, 12.667], [9.838, 3.474, 7.892], [5.191, 2.616, 10.54], [8.956, 8.503, 7.91], [1.586, 0.677, 10.722], [0.471, 1.132, 14.094], [6.204, 2.306, 9.323], [4.578, 7.365, 8.291], [5.369, 8.294, 6.023], [9.338, 4.465, 5.543], [6.247, 9.081, 11.694], [8.583, 6.984, 5.632], [2.973, 9.179, 6.764], [0.37, 2.648, 10.27], [1.333, 9.26, 6.721], [5.412, 1.902, 7.938], [2.793, 3.097, 11.454], [9.041, 8.372, 6.288], [5.423, 7.673, 11.783], [1.845, 1.586, 6.62], [9.956, 6.332, 12.074], [5.596, 4.886, 7.664], [5.352, 4.644, 13.843], [6.428, 10.05, 9.572], [3.397, 1.702, 6.21], [9.995, 8.47, 13.812], [3.217, 5.222, 8.403], [0.969, 8.95, 8.278], [6.674, 5.241, 5.403], [5.638, 8.786, 23.694], [3.182, 1.832, 18.404], [9.594, 7.048, 24.068], [5.926, 7.853, 16.093], [7.264, 10.648, 18.751], [7.835, 10.83, 16.62], [1.536, 10.544, 24.115], [4.341, 10.535, 24.064], [1.855, 5.289, 22.291], [9.635, 5.3, 22.105], [3.226, 10.488, 20.337], [3.226, 3.483, 20.423], [1.537, 7.038, 24.109], [7.11, 1.79, 22.304], [5.636, 1.787, 23.691], [6.782, 10.54, 24.121], [9.637, 5.261, 19.996], [9.641, 1.791, 22.108], [0.999, 1.88, 15.454], [9.586, 3.551, 24.059], [1.86, 1.789, 22.3], [5.579, 5.57, 17.754], [4.391, 8.781, 22.106], [7.113, 8.794, 22.31], [1.889, 10.514, 18.809], [3.46, 8.622, 18.345], [-0.131, 9.804, 16.289], [4.384, 5.286, 22.098], [1.53, 3.543, 24.11], [0.519, 3.496, 20.207], [4.706, 1.842, 19.936], [0.459, 10.56, 20.21], [1.919, 3.559, 18.819], [9.643, 8.805, 22.115], [8.637, 7.163, 16.392], [7.107, 5.295, 22.298], [2.975, 7.038, 22.581], [6.778, 3.54, 24.11], [8.225, 7.044, 22.594], [0.387, 5.292, 23.688], [1.927, 7.009, 18.888], [4.39, 1.782, 22.103], [2.473, 10.374, 16.757], [4.34, 7.031, 24.06], [4.722, 8.824, 20.003], [5.722, 3.63, 19.84], [-0.658, 8.733, 20.026], [9.602, 1.386, 16.602], [4.336, 3.539, 24.057], [8.483, 8.887, 18.525], [9.04, 3.239, 16.245], [0.393, 8.794, 23.698], [0.387, 1.793, 23.693], [8.5, 7.023, 20.393], [2.976, 10.539, 22.587], [6.782, 7.037, 24.119], [8.22, 3.544, 22.585], [8.468, 10.584, 20.467], [9.592, 10.552, 24.079], [2.971, 3.54, 22.58], [8.402, 5.312, 18.294], [5.789, 10.565, 20.323], [3.236, 5.261, 18.604], [4.528, 9.193, 16.576], [3.28, 7.089, 20.452], [5.633, 5.288, 23.686], [-0.69, 1.851, 20.05], [8.229, 10.544, 22.599], [1.861, 8.792, 22.303], [4.746, 5.333, 19.986], [0.644, 5.28, 18.469], [0.875, 8.731, 18.49], [3.06, 9.453, 12.354], [1.275, 8.644, 15.535], [-0.342, 5.249, 16.278], [8.593, 1.751, 18.456], [1.48, 10.357, 13.936], [3.214, 1.825, 16.083], [7.239, 7.167, 17.953], [3.852, 5.403, 16.359], [8.07, 9.259, 14.924], [5.818, 7.077, 19.854], [2.112, 6.772, 16.766], [3.926, 5.359, 14.277], [4.579, 3.32, 16.451], [6.924, 3.446, 17.472], [0.657, 1.722, 18.226], [5.894, 9.159, 18.224], [7.387, 9.112, 10.495], [5.848, 1.539, 18.292], [6.574, 9.604, 13.107], [0.71, 2.147, 12.862], [2.191, 3.883, 16.654], [8.544, 3.548, 20.501], [3.301, 8.539, 15.005], [4.779, 10.988, 15.762]]}, "run_times": ["melt and quench of 2 cells with the learned potential PET-MAD, 64 runs (168 atoms): 1,933 to 6,230 s each on 4 vCPUs (AMD EPYC, Intel Xeon).", "r²SCAN relaxation, 128 runs (168 atoms): 371 to 2,107 s each on 16 vCPUs (AMD EPYC, Intel Xeon).", "HSE06 single point, 4 runs (168 atoms): 621 to 896 s each on 16 vCPUs (AMD EPYC, Intel Xeon)."]}